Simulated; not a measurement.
{"formula": "Ba3CuU2S9", "space_group": "Cm", "property": "orbital make-up of the electronic states", "method": {"name": "r²SCAN+rVV10, with Löwdin's projections of the states", "program": "our DFT code", "known_error": "In our tests on 61 crystals, our DFT code and VASP agreed within 0.05 eV on a centre and 1 point on a share nine times in ten, but another choice of orbitals often changes a share by 10 to 60% of itself, and typically moves a centre by 0.1 eV, or by 0.3 for an early metal's d and 0.7 for a metal's p."}, "notes": ["Our DFT code projects the states on free atoms' orbitals, made orthogonal by Löwdin's method, and our own script averages over energy, so counts and shares are approximate.", "A shell's centre is the mean energy of the middle 80% of its filled states, over all its element's atoms, and its marks are the means around their 10% and 90% points. Its count includes its share of the bonds, so a formally empty shell has one too.", "Energies are from the valence-band top, and states are counted down to −12 eV, or −17 for Ba 5p, U 6d and S 3p. A shell may have gaps between its marks, so its centre is a mean and needn't be a level. Weight in a distant band can pull a mark far out, and the centre too.", "In reality the 5f states of U are much changed by spin–orbit coupling and by correlation, which are left out, so their figures are only a rough guide.", "The shares of the highest filled and the lowest empty state are means over any states that are degenerate with them. Those within 0.3 eV can differ, since a flatter band nearby can outweigh that state.", "The rest of the states lies in shells that aren't named, such as most elements' outer s, or in no orbital, as between the atoms. Most metals' empty p shells aren't projected on, so their neighbours' counts and shares take in part of that weight.", "The empty d shell of Ba is projected on for the shares, and not for the counts.", "The d shells of Ba and U are wide enough to take in part of the neighbours' states, so their weight in the filled states can be too high.", "These states are calculated without spin–orbit coupling, which would split Ba 5p.", "The remaining notes are on the crystal's structure and ground state.", "A partly filled 5f shell has several states in r²SCAN, and a calculation can end in one that is up to 0.1 eV per atom above the lowest, with another gap and another ranking of the magnetic orders. An order of the 5f electrons can distort a crystal far more here than it really does: in our tests it strained a cubic one by 3.5%.", "The ground state's moments on uranium are the spins alone, without the orbital moments that spin–orbit coupling brings. The real moments on uranium, and their order, may be quite different, or they may vanish.", "r²SCAN puts the filled 5f levels of uranium too high and the empty ones too low, so the real gap may be much wider than r²SCAN's.", "r²SCAN+rVV10 can choose the wrong magnetic order, or give one to a crystal that really has none."], "caution": "The crystal's structure or ground state is in some doubt; see the notes after the results.", "structure": {"cell": {"a": 12.208, "b": 7.106, "c": 8.767, "beta": 92.21}, "sites": [["Ba", "2a", 0, 0, 0], ["Ba", "2a", 0.3155, 0, 0.3358], ["Ba", "2a", 0.657, 0, 0.6665], ["Cu", "2a", 0.6594, 0, 0.1655], ["U", "2a", 0.3325, 0, 0.8551], ["U", "2a", 0.9829, 0, 0.4803], ["S", "2a", 0.1558, 0, 0.6709], ["S", "2a", 0.5235, 0, 0.9809], ["S", "2a", 0.7923, 0, 0.354], ["S", "4b", 0.0568, 0.2545, 0.3142], ["S", "4b", 0.259, 0.2543, 0.0227], ["S", "4b", 0.4063, 0.2499, 0.6669]], "relaxed_in": "r²SCAN+rVV10", "starting_structure": "a calculated one from the Alexandria database"}, "values": {"filled_shells": {"Ba 5p": {"electrons_per_atom": 6.0, "centre_eV": -12.83, "lower_mark_eV": -13.2, "upper_mark_eV": -12.0}, "Cu 3d": {"electrons_per_atom": 9.5, "centre_eV": -2.79, "lower_mark_eV": -4.1, "upper_mark_eV": -1.0}, "U 6d": {"electrons_per_atom": 2.9, "centre_eV": null, "lower_mark_eV": null, "upper_mark_eV": -1.8}, "U 5f": {"electrons_per_atom": 2.9, "centre_eV": -1.0, "lower_mark_eV": -2.7, "upper_mark_eV": 0.0}, "S 3p": {"electrons_per_atom": 4.7, "centre_eV": -2.28, "lower_mark_eV": -4.0, "upper_mark_eV": -0.7}}, "shares_within_0.3_eV_of_the_valence_band_top_percent": {"U 5f": 61, "S 3p": 23, "Cu 3d": 10, "U 6d": 1, "Ba 5d": 1, "the rest": 3}, "shares_within_0.3_eV_of_the_conduction_band_bottom_percent": {"S 3p": 36, "Cu 3d": 31, "U 5f": 21, "U 6d": 4, "Ba 5d": 1, "the rest": 8}, "shares_of_the_highest_filled_state_percent": {"S 3p": 53, "U 5f": 38, "Cu 3d": 5, "U 6d": 1, "the rest": 3}, "shares_of_the_lowest_empty_state_percent": {"Cu 3d": 31, "U 5f": 30, "S 3p": 29, "U 6d": 1, "the rest": 9}, "other_spins_edge_below_the_valence_band_top_eV": 0.03, "other_spins_edge_above_the_conduction_band_bottom_eV": 0.77, "top_and_bottom_have_opposite_spins": true}, "ground_state": {"method": "r²SCAN+rVV10", "program": "our DFT code", "energy_above_hull_meV_per_atom": 47, "magnetic_order": "ferrimagnetic", "kind_of_order_is_decided_in_this_method": false}, "notes_on_the_results": {"notes": ["Part of U 6d lies far down, among the s bands, which pull its lower mark down to −12.4 eV, and can pull its centre too, which comes out at −4.92 eV, so neither is given as a value.", "The highest energy at which Ba 5p holds most of the states is −12.58 eV, with no empty range between that and the next filled states.", "The remaining notes are on the crystal's structure and ground state.", "The crystal's relaxation began in space group P-3m1 with 15 atoms in the primitive cell, and didn't keep that symmetry.", "The magnetic order is undecided, since most of the net moment is that of Cu spins, alone or in chains or layers, on which the other spins' couplings largely cancel, and no order was obtained that differs only in that these alternate.", "Against the structure on which the magnetic orders were first compared, the lowest one's relaxation strains the crystal by up to 2.1% and shifts atoms by up to 0.39 Å."]}, "run_times": {"this_property": ["Our DFT code, r²SCAN+rVV10 single point with density of states, 2 runs (30 atoms, 48 k-points, 280-point k-mesh for the density of states, spin-polarised): 11 to 17 min each on 16 vCPUs.", "Of these, the runs added for the analysis of the shells (methods run: r²SCAN+rVV10) used 3.0 vCPU-hours.", "Of these, the runs added for the analysis of the band edges (methods run: r²SCAN+rVV10) used 4.6 vCPU-hours.", "A calculation may also rest on runs that weren't added for it."]}}